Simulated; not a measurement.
{"film": "amorphous La₂O₃", "guest": "Mn", "charge": "0", "method": "Plane-wave PAW DFT in our DFT code, at Γ, in fixed periodic cells with one added atom of the guest. Many starts were proposed by a learned potential, and r²SCAN found every structure here, with a cutoff of 330 eV, coarse grids and a held total spin. Energies are single points at those structures, with a free spin and the program's search for lower electronic states, in r²SCAN, r²SCAN+rVV10 and PBEsol at 570 eV, and in HSE06 and DD-PBE0 at 510 eV. (The cutoffs are smooth, and the program's warnings quote their upper ends, 10% higher.) Another method may prefer another site, spin or path than r²SCAN's. DD-PBE0 is PBE0 with 1/ε∞ of exact exchange, here 0.24. A full shell with a wide gap was tested for a magnetic state only in r²SCAN. There is no spin–orbit coupling, and no thermal or zero-point term. A cell's highest filled and lowest empty Kohn–Sham levels are given where they lie at the guest, shifted for its images, which can put them outside the gap.", "cells": "The film is modelled by 6 periodic cells, with no surface, which were chosen from 9 for a low energy and a wide gap. First the learned potential PET-MAD-S 1.6 quenched them from the melt at a median rate of about 400 K/ps, with springs to keep hot anions from pairing. r²SCAN, in an earlier build of our DFT code, then aged each by keeping whichever of over 100 local disturbances lowered it, and r²SCAN+rVV10 relaxed it to zero stress. This record uses 2 of them. Cell 2 is left out, as its film partly crystallised during the searches.", "check_against_measurements": "This film and charge haven't been checked. In the method's main check, which it missed, singly charged ions' barriers in SiO₂ and As₂Se₃ were about a quarter too low. Six looser comparisons were from 56% too low to 31% too high, and four disputed or doubtful measurements were missed by factors of 2 to 9.", "known_errors": "Cells' barriers scatter by a median 21% of their mean. A missed chain leaves a barrier too high, and a missed site too low. Searched twice as hard from another seed, 11 barriers under 2.8 eV moved by a mean of 7% (37% at worst). Higher ones are usually too high: 11 moved by a mean of 12% (39% at worst), mostly downwards. The RPA, at r²SCAN's structures, differed from 113 full shells' barriers by a mean of 4%, and VASP's r²SCAN from 14 barriers by 1%. In cells four times as large, 9 barriers at charge +1 moved by a mean of 1.4%, and 3 other saddles weren't found again. Real films have rarer and deeper traps, and other defects, than a few small cells do.", "film_alone": {"atoms_in_a_cell": {"La": 42, "O": 63}, "density_g_per_cm3": 6.2, "r²SCAN_permittivity_at_Γ_as_a_median_of_three_cells": {"static": 26.45, "optical": 4.24}, "gap_at_Γ_eV": {"r²SCAN": 3.77, "r²SCAN+rVV10": 3.68, "PBEsol": 3.3, "HSE06": 4.79, "DD-PBE0": 5.44}}, "definitions": "A cell's barrier is the highest top on the lowest chain of hops found that takes the guest from its lowest site to a site at least 10 Å away, and counts from the lowest site. The search, in r²SCAN, pulled the guest from the low sites in many directions, ran elastic bands between some of them, converged the saddles that mattered, and relaxed to both sides of each. The other methods were run only at the first site and r²SCAN's one or two highest tops, so they can miss their own highest. It's that atom's own barrier, with no field and no other defect. The charge is the whole cell's, and the barrier has no correction for its images. The film's strain energy is that of its atoms as they stand, with the guest taken away, over the untouched film. Its lasting change compares the last site with the first, each emptied and relaxed. Two of the film's atoms count as bonded up to 0.33 Å over their covalent radii's sum, unless both are Si, Ge, B or P and they share two or more N, O or C neighbours. A bond is listed as broken or made only if their distance also changes by over 0.5 Å, and a metal's contacts with metals, Si or Ge aren't listed.", "this_charge's_mean_energy_over_the_stablest_at_mid-gap_eV": {"r²SCAN": 2.44, "HSE06": 3.21}, "mean_barrier_eV": {"r²SCAN": 2.51, "r²SCAN+rVV10": 2.51, "PBEsol": 2.37, "HSE06": 2.65, "DD-PBE0": 2.66}, "methods_spread_percent_of_r²SCAN's": 12, "methods_agree_on_the_cells'_order": true, "rates": {"about": "log₁₀ of the rate a second of such a move, from each method's mean barrier, with an assumed prefactor of 10¹³ a second, no field, and the film and the charge unchanged. An error of 0.2 eV is 1.5 powers of ten at 400 °C.", "100 °C": {"r²SCAN": -20.9, "r²SCAN+rVV10": -20.9, "PBEsol": -19.0, "HSE06": -22.8, "DD-PBE0": -22.9, "r²SCAN's_slowest_and_fastest_cells": [-28.3, -13.4]}, "400 °C": {"r²SCAN": -5.8, "r²SCAN+rVV10": -5.8, "PBEsol": -4.7, "HSE06": -6.8, "DD-PBE0": -6.9, "r²SCAN's_slowest_and_fastest_cells": [-9.9, -1.6]}}, "by_cell": {"cell 1": {"search": "6 paths that a learned potential proposed, 145 pulls and 8 bands met 148 sites and 30 converged saddles, in 14,599 force calls, of which the last 5,043 gained little or nothing.", "barrier_eV": {"r²SCAN": 3.06, "r²SCAN+rVV10": 3.06, "PBEsol": 2.87, "HSE06": 3.24, "DD-PBE0": 3.26}, "r²SCAN": {"lowest_site": {"film's_bonds_changed": {"broken": {"La–O": 4}, "made": {"La–O": 1}}, "neighbours_Å": "O 1.82, O 1.85, La 3.22, La 3.27, La 3.74", "guest's_Bader_charge_e": 0.31, "cell's_moment_μB": 3.0, "guest's_Hirshfeld_moment_μB": 3.26, "highest_filled_level": {"over_the_film's_valence_edge_eV": 2.59, "share_on_the_guest": 0.56}, "film's_strain_energy_eV": 0.9, "atoms_within_3.6_Å_of_the_guest_xyz": "O 1.62 -0.81 0.22; O -1.65 0.81 0.25; La -1.96 -2.34 1.03; La 0.04 -2.44 -2.17; La 2.44 0.75 2.14; O -1.47 -0.78 -2.95; O 0.24 0.62 3.33; La -1.14 3.15 -0.69; La -2.01 1.27 2.50; La -3.15 0.14 -1.57; O 1.58 -0.84 -3.04"}, "highest_top": {"distance_from_the_lowest_site_Å": 4.7, "film's_bonds_changed_since_then": {"broken": {"La–O": 3}, "made": {"La–O": 4}}, "neighbours_Å": "O 1.87, O 1.88, O 2.42, La 2.59, La 2.85", "guest's_Bader_charge_e": 0.67, "cell's_moment_μB": 3.0, "guest's_Hirshfeld_moment_μB": 3.25, "highest_filled_level": {"over_the_film's_valence_edge_eV": 2.84, "share_on_the_guest": 0.47}, "film's_strain_energy_eV": 2.77, "atoms_within_3.6_Å_of_the_guest_xyz": "O -1.28 1.00 -0.92; O 1.36 -1.28 -0.21; O -0.89 -0.71 2.13; La 1.90 1.35 -1.13; La -2.40 0.99 1.19; La -0.64 -2.71 0.61; O -2.33 -2.18 -0.96"}, "hops": [{"top_eV": 2.92, "neighbours_at_the_top_Å": "O 1.89, O 1.94, La 2.75, La 2.83, La 3.31", "next_site_eV": 1.96, "neighbours_there_Å": "O 1.84, O 1.93, La 2.82, La 3.82", "guest_moves_Å": 3.5, "film's_largest_move_Å": 1.5, "lesser_sites_passed": 2}, {"top_eV": 3.06, "neighbours_at_the_top_Å": "O 1.87, O 1.88, O 2.42, La 2.59, La 2.85", "next_site_eV": 1.51, "neighbours_there_Å": "O 1.93, O 1.95, O 2.02", "guest_moves_Å": 4.3, "film's_largest_move_Å": 1.9, "lesser_sites_passed": 8}, {"top_eV": 2.67, "top_is": "the highest point of a pull or a band, as no saddle converged", "neighbours_at_the_top_Å": "O 1.89, O 1.90, O 2.19, La 2.71, La 2.82", "next_site_eV": 1.91, "neighbours_there_Å": "O 1.91, O 1.94, O 2.04, La 3.09", "guest_moves_Å": 2.9, "film's_largest_move_Å": 1.5, "lesser_sites_passed": 3}, {"top_eV": 3.03, "neighbours_at_the_top_Å": "O 1.91, O 2.02, O 2.11, La 2.74", "next_site_eV": 1.39, "neighbours_there_Å": "O 2.04, O 2.10, O 2.12, O 2.25, O 2.26", "guest_moves_Å": 3.0, "film's_largest_move_Å": 2.1, "lesser_sites_passed": 12}, {"top_eV": 2.99, "neighbours_at_the_top_Å": "O 1.96, O 1.98, O 2.01, O 2.61, La 2.77, La 2.87", "next_site_eV": 0.95, "neighbours_there_Å": "O 1.93, O 2.00, O 2.06, O 2.47, La 3.81", "guest_moves_Å": 4.3, "film's_largest_move_Å": 2.0, "lesser_sites_passed": 4}, {"top_eV": 2.92, "neighbours_at_the_top_Å": "O 1.88, O 2.06, O 2.24, O 2.38, La 2.68, La 2.78", "next_site_eV": 2.63, "neighbours_there_Å": "O 1.91, O 1.91, O 1.93, La 2.74, La 2.82", "guest_moves_Å": 3.3, "film's_largest_move_Å": 1.0, "lesser_sites_passed": 2}], "film's_bonds_changed_at_the_end": {"broken": {"La–O": 15}, "made": {"La–O": 12}}, "lasting_change_in_the_film_eV": 0.3}}, "cell 3": {"search": "3 paths that a learned potential proposed, 201 pulls and 17 bands met 108 sites and 18 converged saddles, in 12,127 force calls, of which the last 3,635 gained little or nothing.", "barrier_eV": {"r²SCAN": 1.96, "r²SCAN+rVV10": 1.96, "PBEsol": 1.88, "HSE06": 2.06, "DD-PBE0": 2.06}, "r²SCAN": {"lowest_site": {"film's_bonds_changed": {"broken": {"La–O": 1}, "made": {"La–O": 1}}, "neighbours_Å": "O 1.95, O 1.96, O 2.10, La 2.99, La 3.42", "guest's_Bader_charge_e": 0.82, "cell's_moment_μB": 5.0, "guest's_Hirshfeld_moment_μB": 3.78, "film's_strain_energy_eV": 2.78, "atoms_within_3.6_Å_of_the_guest_xyz": "O -0.01 -0.65 1.84; O 0.18 1.41 -1.36; O -1.81 -0.85 -0.66; La -2.08 2.09 0.48; La 1.61 -2.80 -1.13; O 0.38 -1.82 -2.94; O -0.33 3.05 1.71; O -2.95 0.39 1.87; O 2.54 1.84 1.61; La -1.66 -0.60 -3.08; La -1.80 -3.08 0.35; La 0.88 1.26 3.25"}, "highest_top": {"distance_from_the_lowest_site_Å": 3.9, "film's_bonds_changed_since_then": {"broken": {"La–O": 3}, "made": {"La–O": 5}}, "neighbours_Å": "O 1.90, O 1.96, O 2.35, La 2.80", "guest's_Bader_charge_e": 0.85, "cell's_moment_μB": 3.0, "guest's_Hirshfeld_moment_μB": 3.73, "film's_strain_energy_eV": 3.25, "atoms_within_3.6_Å_of_the_guest_xyz": "O -0.66 -1.60 -0.79; O -0.66 1.85 -0.09; O 2.32 -0.02 0.35; La 1.38 1.69 -1.76; O 1.91 -0.50 -2.43; La -2.12 -2.22 1.10; La -2.63 1.22 1.69; La 1.20 -2.67 -1.80; O -1.55 -0.69 2.99"}, "hops": [{"top_eV": 0.58, "neighbours_at_the_top_Å": "O 1.92, O 1.96, O 2.61, La 3.08, La 3.21", "next_site_eV": 0.43, "neighbours_there_Å": "O 1.93, O 2.02, O 2.07, La 3.10", "guest_moves_Å": 1.2, "film's_largest_move_Å": 1.3}, {"top_eV": 1.96, "neighbours_at_the_top_Å": "O 1.90, O 1.96, O 2.35, La 2.80", "next_site_eV": 0.87, "neighbours_there_Å": "O 1.95, O 1.98, O 2.04", "guest_moves_Å": 4.4, "film's_largest_move_Å": 1.3, "lesser_sites_passed": 4}, {"top_eV": 1.13, "top_is": "a site with next to no barrier beside it", "neighbours_at_the_top_Å": "O 1.95, O 1.98, La 2.92, La 3.54", "next_site_eV": 0.07, "neighbours_there_Å": "O 1.94, O 2.00, O 2.09", "guest_moves_Å": 2.6, "film's_largest_move_Å": 1.1, "lesser_sites_passed": 1}, {"top_eV": 0.48, "neighbours_at_the_top_Å": "O 1.84, O 1.88, La 3.19", "next_site_eV": 0.04, "neighbours_there_Å": "O 1.89, O 1.93, O 2.21", "guest_moves_Å": 1.2, "film's_largest_move_Å": 1.0, "lesser_sites_passed": 1}, {"top_eV": 1.65, "neighbours_at_the_top_Å": "O 1.85, O 1.90, La 3.71", "next_site_eV": 1.15, "neighbours_there_Å": "O 2.01, O 2.04, O 2.07, La 3.27", "guest_moves_Å": 3.5, "film's_largest_move_Å": 1.5, "lesser_sites_passed": 1}], "film's_bonds_changed_at_the_end": {"broken": {"La–O": 6}, "made": {"La–O": 8}}, "lasting_change_in_the_film_eV": 0.0}}}, "doubts": ["Some of these results are doubtful; see the notes after them."], "notes_on_the_results": {"doubts": ["At the lowest site in cell 3, in r²SCAN, r²SCAN+rVV10, PBEsol, HSE06 and DD-PBE0, an electron lies in the film, away from the guest.", "At the highest top in cell 3, in r²SCAN, r²SCAN+rVV10, PBEsol, HSE06 and DD-PBE0, an electron lies in the film, away from the guest.", "At the highest top in cell 3, the state in r²SCAN, r²SCAN+rVV10, PBEsol, HSE06 and DD-PBE0 has a moment of about 3 μB, but the structure was found with 5."]}, "run_times": ["further relaxations at one charge, in r²SCAN at the searches' cutoff, in our DFT code, 2 runs (106 atoms): 285 to 372 s each on one H100.", "a stretch of the search for hops, in r²SCAN at the searches' cutoff, in our DFT code, 5 runs (106 atoms): 1,099 to 2,231 s each on one H100.", "searches for saddles and their ends with a learned potential, and not DFT, 4 runs (106 atoms): 490 to 848 s each on one shared H100.", "saddles from proposed paths, in r²SCAN at the searches' cutoff, in our DFT code, 2 runs (106 atoms): 320 to 1,073 s each on one H100.", "single points in r²SCAN, with the search for lower states, in our DFT code, 7 runs (105 to 106 atoms): 215 to 1,747 s each on 8 vCPUs (AMD EPYC 9755).", "single points in r²SCAN, then r²SCAN+rVV10, then PBEsol, with the search for lower states, in our DFT code, 5 runs (106 atoms): 427 to 765 s each on 8 vCPUs (AMD EPYC 9755).", "single points in HSE06, then DD-PBE0, with the search for lower states, in our DFT code, 5 runs (106 atoms): 39 to 58 s each on one H100.", "relaxations of the film with the guest taken out, in r²SCAN at the searches' cutoff, in our DFT code, 2 runs (105 atoms): 965 to 977 s each on 4 vCPUs (AMD EPYC 9755).", "bands that could complete a lower chain, in r²SCAN at the searches' cutoff, in our DFT code (106 atoms): 120 s on one H100."]}